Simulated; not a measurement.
{"formula": "CrO2", "space_group": "P4_2/mnm", "property": "relaxed structure and ground state", "method": {"name": "r²SCAN0", "program": "dft", "in_general": "The crystal is relaxed with density functional theory in a plane-wave PAW code, using r²SCAN0, a hybrid of r²SCAN with a quarter of exact exchange, with spin. DFT starts from a learned potential's guess (PET-MAD or PET-OMat) where that lies near the starting structure, and from the starting structure too where the guess goes far. A few collinear magnetic orders are tried wherever a moment survives, and the relaxation keeps the starting symmetry unless such an order lowers it. All this is at 0 K, for perfectly ordered crystals, without zero-point energy, spin–orbit coupling, a Hubbard U or long-range dispersion forces. Here r²SCAN relaxes each crystal first and searches its magnetic orders. r²SCAN0 then relaxes it again on a coarser k-mesh, and its energy is corrected to the usual mesh by the change that r²SCAN shows between the two. In HSE06, where we tested it, that leaves an error of about 2 meV per atom in an insulator, and up to 20 in a metal. Where both functionals give a crystal no moments and a gap of over 0.15 eV, and r²SCAN shows that the coarser mesh displaces its structure, that is corrected in the same way."}, "notes": ["r²SCAN0 began from r²SCAN's result, and ran on a coarser k-mesh. Its energy is corrected to the usual mesh by the change that r²SCAN shows between the two, which in a metal leaves it uncertain by 5 to 20 meV per atom."], "caution": "Some of these results are doubtful; see the notes after them.", "structure": {"cell": {"a": 4.346, "c": 2.92}, "sites": [["Cr", "2a", 0, 0, 0], ["O", "4f", 0.2993, 0.2993, 0]], "relaxed_in": "r²SCAN0", "starting_structure": "a measured one from the Crystallography Open Database", "before_relaxation": {"space_group": "P4_2/mnm", "cell": {"a": 4.421, "c": 2.917}, "sites": [["Cr", "2a", 0, 0, 0], ["O", "4f", 0.301, 0.301, 0]]}}, "values": {"volume_Å3_per_atom": 9.19, "density_g_per_cm3": 5.06, "formation_energy_eV_per_atom": -2.013, "band_gap_eV": 0.0, "magnetic_order": "ferromagnetic", "net_spin_moment_μB_per_formula_unit": 2.0, "largest_atomic_spin_moment_μB": 1.82}, "measured": ["Measured at an unlisted temperature: a = 4.421 Å and c = 2.917 Å (Baur and Khan, Acta Crystallographica B, 1971; COD 9007540). The relaxed volume is 3.3% smaller. In the measured cell, the relaxed fractional coordinates put every atom within 0.02 Å of its measured place."], "notes_on_the_results": {"notes": ["Relaxed CrO₂: space group P4_2/mnm, 6 atoms in the primitive cell, 9.19 Å³ per atom, 5.06 g/cm³", "Neighbours: Cr has 6 O (2 at 1.84 and 4 at 1.91 Å) [CrO₆ octahedron, angles 80 to 100°]. O has 3 Cr (1 at 1.84 and 2 at 1.91 Å). The shortest Cr–Cr distance is 2.92 Å.", "Formation energy: −2.013 eV per atom, from antiferromagnetic bcc Cr (space group Im-3m) and O₂ molecules.", "Magnetism: ferromagnetic, with a net moment of 2.00 μB per formula unit (μ₀M = 0.845 T). The moments within atomic spheres, whose radii are about 0.4 of each atom's shortest bond and so grow with it, are Cr 1.82, O −0.11 μB. r²SCAN searched the magnetic orders from 16 collinear starts, and its best with opposed spins was then relaxed in r²SCAN0 too. In r²SCAN0 that lies 23 meV per Cr above parallel spins, give or take 60 on these k-meshes, which is too little to rank them. Only one of the two has a gap, so they may differ in the state of their orbitals and not just in the coupling of their spins. In r²SCAN itself, the best order with opposed spins lies 49 meV per Cr above parallel spins.", "r²SCAN had relaxed the crystal to 9.41 Å³ per atom.", "Band gap (r²SCAN0): none, so it is a metal. The run keeps the crystal's symmetry, so it would miss a gap that needs orbitals or charges to order."]}, "run_times": {"this_calculation": ["r²SCAN single point, 26 runs: from 3 s (6 atoms, 300 k-points, light settings) to 30 s (24 atoms, 80 k-points, spin-polarised, light settings) on 4 vCPUs, summing to 4.7 min.", "r²SCAN single point, 5 runs (spin-polarised): from 12 s (24 atoms, 396 k-points) to 37 s (24 atoms, 384 k-points) on 16 vCPUs, summing to 2.1 min.", "r²SCAN relaxation (6 atoms, 648 k-points, spin-polarised, 6 steps): 12 s on 4 vCPUs (Intel Xeon).", "r²SCAN relaxation, 5 runs (spin-polarised): from 11 s (12 atoms, 350 k-points, 9 steps) to 33 s (24 atoms, 180 k-points, 6 steps) on 16 vCPUs, summing to 1.7 min.", "r²SCAN+U single point, 27 runs: from 4 s (6 atoms, 384 k-points, spin-polarised, light settings) to 38 s (24 atoms, 100 k-points, spin-polarised, light settings) on 4 vCPUs, summing to 5.1 min.", "r²SCAN+U single point, 2 runs (spin-polarised): 13 s (24 atoms, 128 k-points, light settings) and 18 s (12 atoms, 792 k-points) on 16 vCPUs.", "r²SCAN+U search for the lowest filling of the orbitals, 2 runs (6 atoms, 54 k-points, spin-polarised, light settings): 3 to 7 s each on 4 vCPUs (Intel Xeon).", "r²SCAN0 single point, 5 runs (spin-polarised): from 2.7 min (6 atoms, 288 k-points) to 29 min (24 atoms, 72 k-points) on 16 vCPUs (Intel Xeon), summing to 42 min.", "PBEsol+U single point, 13 runs (spin-polarised): from 5 s (6 atoms, 54 k-points) to 20 s (24 atoms, 18 k-points) on 4 vCPUs (Intel Xeon), summing to 2.1 min.", "PBEsol+U search for the lowest filling of the orbitals, 2 runs (spin-polarised, light settings): 9 s (6 atoms, 54 k-points) and 3.4 min (24 atoms, 18 k-points) on 4 vCPUs (Intel Xeon).", "r²SCAN0 single point (24 atoms, 72 k-points, spin-polarised): 2.4 min on 16 vCPUs (Intel Xeon).", "r²SCAN0 relaxation (6 atoms, 288 k-points, spin-polarised, 6 steps): 6.4 min on 16 vCPUs (Intel Xeon).", "r²SCAN0 relaxation (24 atoms, 72 k-points, spin-polarised, 7 steps): 7.1 min on 16 vCPUs (Intel Xeon).", "Together these used 18 vCPU-hours."]}}